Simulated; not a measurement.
{"formula": "KSnBrF2", "space_group": "P2_1/m", "property": "relaxed structure and formation energy", "method": {"name": "r²SCAN+rVV10", "program": "dft"}, "notes": ["The values with spin–orbit coupling rest on a further run, with no atom moved. All the others leave it out.", "The hull is built from a list of measured and predicted phases of these elements, in the same method. Most of those were relaxed by a learned potential and then loosely by DFT, which in a few left the potential's cell as it was.", "A label such as F1 counts that element's sites, in the structure's order.", "The formation energy is relative to bcc K, grey Sn, solid Br₂ and F₂ molecules.", "Our list of phases has no other structure of this formula, so none was compared.", "The gap of a halide in r²SCAN+rVV10 is typically 25 to 35% too narrow, by our tests."], "structure": {"cell": {"a": 6.869, "b": 4.318, "c": 8.057, "beta": 99.53}, "sites": [["K", "2e", 0.1839, 0.25, 0.4082], ["Sn", "2e", 0.2016, 0.25, 0.9165], ["Br", "2e", 0.6192, 0.25, 0.3084], ["F", "2e", 0.9472, 0.25, 0.0663], ["F", "2e", 0.9967, 0.25, 0.701]], "relaxed_in": "r²SCAN+rVV10", "before_relaxation": {"source": "a calculated one from the Alexandria database", "space_group": "P2_1/m", "cell": {"a": 7.213, "b": 4.362, "c": 8.279, "beta": 101.44}, "sites": [["K", "2e", 0.1989, 0.25, 0.4225], ["Sn", "2e", 0.1902, 0.25, 0.9091], ["Br", "2e", 0.5945, 0.25, 0.2815], ["F", "2e", 0.9552, 0.25, 0.0756], ["F", "2e", 0.997, 0.25, 0.6814]]}}, "values": {"formation_energy_eV_per_atom": -2.263, "energy_above_hull_meV_per_atom": 19, "cohesive_energy_eV_per_atom": 3.79, "band_gap_eV": 3.88, "gap_is_direct": false, "least_direct_gap_eV": 4.01, "density_g_per_cm3": 3.89, "volume_Å3_per_atom": 23.57, "magnetic_order": "none", "formation_energy_with_spin_orbit_eV_per_atom": -2.255, "band_gap_with_spin_orbit_eV": 3.84, "least_direct_gap_with_spin_orbit_eV": 3.97, "dimensions_of_bonding": 3, "is_polar": false, "nearest_neighbours_Å": {"Sn–F": 2.05, "K–F": 2.57, "Sn–Br": 3.19}, "neighbours": {"K": "4 F (2 at 2.57, 1 at 2.87 and 1 at 2.96 Å) and 3 Br (1 at 3.22 and 2 at 3.27 Å) [1 more Br at 3.83 Å]", "Sn": "4 F (1 at 2.05, 1 at 2.28 and 2 at 2.40 Å) and 2 Br at 3.19 Å", "Br": "2 Sn at 3.19 Å and 3 K (1 at 3.22 and 2 at 3.27 Å)", "F1": "3 Sn (1 at 2.28 and 2 at 2.40 Å) and 1 K at 2.96 Å", "F2": "1 Sn at 2.05 Å and 3 K (2 at 2.57 and 1 at 2.87 Å)"}, "shortest_distances_of_other_pairs_Å": {"K–K": 3.8, "Sn–Sn": 3.92, "K–Sn": 3.98}, "lowest_mixture_of_other_formulas": [{"formula": "K3Sn5Br3F10", "space_group": "Cmcm", "share_of_atoms": 0.84, "formation_energy_eV_per_atom": -2.34, "structure_is_by_analogy": true}, {"formula": "KBr", "space_group": "Fm-3m", "share_of_atoms": 0.16, "formation_energy_eV_per_atom": -1.979, "structure_is_from": "the Materials Project"}], "energy_above_that_mixture_meV_per_atom": 19}, "notes_on_the_results": {"notes": ["DFT reaches this structure both by itself and after a learned potential has taken the relaxation's first steps. No distortion of lower symmetry was looked for, except any that an order of spins or orbitals brings, so the crystal may be unstable against one.", "Through its 2 Br and 4 F, Sn shares edges with 4 Sn. That count leaves out K.", "No moments survive from a start with parallel spins.", "The band gap is indirect, from a point near k = (0.3, 0, 0.31) to the zone-boundary point k = (0, 0, 0.5). At their nearest, the two edges' k-points lie 0.30 Å⁻¹ apart. The least direct gap lies at a point near k = (0.18, 0, 0.4). Here k is in the reciprocal axes of the conventional cell."], "on_the_method": {"known_error": "On compounds with a large volume per atom in our tests, it missed measured formation enthalpies by 0.06 eV per atom and volumes by 1.7% on average. Its competing phases and elements may have used any of our builds. Put on one zero, their energies agreed within 0.13 meV per atom in nine of ten, but about one magnetic run in fifty ended in another state."}}, "run_times": {"relaxation_and_ground_state": ["The learned potential PET-MAD, first guess at the structure, which DFT may not use (10 atoms): 11 s on 4 vCPUs (AMD EPYC).", "r²SCAN+rVV10 single point, 3 runs (10 atoms): from 6 s (32 k-points) to 8 s (36 k-points, spin-polarised) on 4 vCPUs (AMD EPYC), summing to 22 s.", "r²SCAN+rVV10 single point (10 atoms, 168 k-points): 8 s on 16 vCPUs (Intel Xeon).", "r²SCAN+rVV10 relaxation (10 atoms, 48 k-points, 9 steps): 11 s on 16 vCPUs (Intel Xeon).", "r²SCAN+rVV10 relaxation (10 atoms, 24 k-points, 6 steps): 12 s on 4 vCPUs (AMD EPYC).", "r²SCAN+rVV10 single point with band energies, 2 runs (10 atoms, 48 k-points): 10 s (bands at 50 k-points) and 14 s (bands at 101 k-points) on 16 vCPUs (Intel Xeon).", "r²SCAN+rVV10 single point with band energies (10 atoms, 48 k-points, bands at 20 k-points): 7 s on 4 vCPUs (AMD EPYC).", "r²SCAN+rVV10+SOC single point with band energies (10 atoms, 32 k-points, bands at 15 k-points): 7 s on 16 vCPUs (Intel Xeon).", "Together these used 17 vCPU-minutes."]}}